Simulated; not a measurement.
{"formula": "CeNi2As2", "space_group": "I4/mmm", "property": "electric field gradients and quadrupole couplings", "method": {"name": "r²SCAN", "program": "our DFT code", "known_error": "In our tests on 74 crystals, none a known magnet or with a U, 83 quadrupole couplings lay typically 10% from the measured ones, but small ones can be far off, and in four salts with nearly degenerate d orbitals Fe's Mössbauer splittings were mostly 1.6 to 3 times too large."}, "notes": ["The gradients are for atoms at rest. Vzz is the tensor's principal value of largest size. A coupling is the size of eQVzz/h, for the isotope's tabulated quadrupole moment Q (Stone, IAEA, INDC(NDS)-0833, 2021).", "Spin–orbit coupling is left out, which can move the gradients at and beside Ce. In our tests it moved some heavy elements' by next to nothing, and Bi's in Bi₂Se₃ by over half.", "The gradient at Ni is less sure than the known error says. In our repeats of gradients over 0.3 × 10²¹ V/m² that passed our other checks, our DFT code's and VASP's sizes differed by over a quarter at 17 of 48 sites of Ni and 12 of 44 of Ir, against 4% of all others.", "The gradients are those of the magnetic state, whose order, uneven filling of the orbitals or slight distortion can give a site a gradient or an asymmetry that the structure's symmetry forbids. Where it makes a site's atoms differ, the largest is given. An NQR line leaves out the hyperfine field of that order, which would split it.", "The remaining notes are on the crystal's structure and ground state.", "A real form can lie above another if it is made at high pressure or temperature. DFT can also misrank two forms, as r²SCAN puts rutile above anatase, and hcp Co above bcc.", "r²SCAN leaves the 4f electron of trivalent Ce at the Fermi level, which can make an insulator a metal. A partly filled 4f shell has several states in r²SCAN, and a calculation can end in one that is up to 0.1 eV per atom above the lowest.", "r²SCAN can give a metal moments that are too large, or that the real one lacks, and can choose the wrong order."], "caution": "Some of these results are doubtful; see the notes after them.", "values": {"sites": {"Ce": {"Vzz_1e21_V_per_m2": null}, "Ni": {"Vzz_1e21_V_per_m2": 1.75, "asymmetry": 0.03, "isotope": "61Ni", "quadrupole_coupling_size_MHz": 6.84, "highest_NQR_line_MHz": 3.42}, "As": {"Vzz_1e21_V_per_m2": 15.1, "asymmetry": 0.0, "Vzz_axis": "along c", "isotope": "75As", "quadrupole_coupling_size_MHz": 113, "highest_NQR_line_MHz": 56.7}}}, "structure": {"cell": {"a": 4.061, "c": 10.136}, "sites": [["Ce", "2a", 0, 0, 0], ["Ni", "4d", 0, 0.5, 0.25], ["As", "4e", 0, 0, 0.3662]], "relaxed_in": "r²SCAN", "starting_structure": "a calculated one from the Materials Project"}, "ground_state": {"method": "r²SCAN", "program": "our DFT code", "energy_above_hull_meV_per_atom": 38, "magnetic_order": "antiferromagnetic"}, "notes_on_the_results": {"notes": ["In 10²¹ V/m², Vzz comes out as −0.76 (asymmetry 0.05) at Ce. That isn't given as a value, since the f shell may be partly filled, and this calculation can't be relied on for which of its orbitals are filled.", "By Löwdin's projections, As's p orbital along the axis of Vzz holds 1.11 electrons, and the two across it 1.32 each on average. These counts move charge from anions to cations, so they compare only between sites with like neighbours, and to about 0.03 electron. In our tests such counts followed large changes of a gradient, but not always those of about 10%.", "At Ni, a coarser mesh of k-points may change the gradient by up to a quarter, or by 0.04 × 10²¹ V/m² where it is small.", "The remaining notes are on the crystal's structure and ground state.", "The crystal lies 38 meV per atom above another structure of this formula, one from the Materials Project in space group P4/nmm."]}, "run_times": {"this_property": ["Our DFT code, r²SCAN single point with electric field gradients, 2 runs (20 atoms, spin-polarised): 2.6 min (288 k-points) and 4.6 min (576 k-points) on 16 vCPUs (AMD EPYC).", "Our DFT code, r²SCAN single point (20 atoms, 288 k-points, spin-polarised): 2.8 min on 16 vCPUs (AMD EPYC).", "Together these used 2.7 vCPU-hours."]}}